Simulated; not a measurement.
{"material": "amorphous LaNbO₄ on GaN", "family": "amorphous insulators on GaN and silicon carbide", "design": {"channel": "GaN", "host": "Nb", "guest": "La", "share": 0.5, "nitrogen": 0}, "what": "one cell of amorphous LaNbO₄", "formula": "La16Nb16O64", "method": "Quenched from the melt with the learned potential PET-MAD, which also gave the vibrations, and relaxed with its cell in r²SCAN (our DFT code). The gap with vibrations is from one snapshot, so its difference from the gap at rest is noisy. A gap is at Γ. It passes over one filled level for every 20 anions, and up to as many empty ones that are spread over fewer than ten atoms. Our DFT code is version 0.2.0, and VASP is version 6.6.1, in our patched build r10. PET-MAD gives forces in two ways, as the gradient of its energy and by a quicker direct prediction, which needn't agree with it. This cell was quenched with the gradient, and the glasses in the method's own check against measurements with the direct forces. The optical permittivity is from r²SCAN in VASP.", "check_against_measurements": {"summary": "Barriers for holes were compared with 18 photoemission values from three groups, mostly of simple oxides on GaN. A change of insulator within one group's values was 0.63 eV off, against 1.03 eV for predicting no change, but among the metal oxides alone it was hardly better than predicting no change. Barriers for electrons failed the same check (1.6 eV off, no better than no change), and oxynitrides, the interface's own dipole and the other properties are unchecked.", "properties": {"barrier for holes": {"bar": "missed, with an error in a change of 0.63 eV, where 0.5 was allowed and predicting no change gives 1.03", "least_change_taken_as_resolved": "0.65 eV"}}, "failed": {"barrier for electrons": "an error in a change of 1.63 eV, against a bar of 0.50 and 1.60 for predicting no change"}}, "known_limit": "Against 12 measured cases on GaN and SiC, ten of this method's conduction edges were within about 0.8 eV, as often high as low. MgO's was about 3 eV too low, and that of an oxide of Al and Ti 1.5 eV too high. So a change in the barrier for electrons between insulators was no better than predicting none.", "caveats": ["By our own rule, a cell is partly crystallised if its cations' strongest Bragg peak is over half a perfect crystal's. Glassy ones have 0.15 to 0.4 of it, and some lie between.", "The hybrid's gaps of these glasses can miss those of real films by about 2 eV either way. Silica's is 9.9 eV against a measured 8.9 (Afanas'ev and Stesmans, 2000), and MgO's barriers on GaN are 2.3 eV for holes and 0.1 for electrons, against a measured 1.2 and 2.8 (Supardan and colleagues, 2019)."], "quench_ps": 14.1, "partly_crystallised": false, "density_g_cm3": 5.109, "optical_permittivity_zz": 3.947, "gap_ev": {"r2scan": 3.951, "hse06": 5.037, "dielectric_dependent_pbe0": 5.84, "dielectric_dependent_pbe0_with_vibrations": 5.765}, "cations": {"La": {"anions_around": 7.0, "median_bond_angstrom": 2.511}, "Nb": {"anions_around": 5.125, "median_bond_angstrom": 1.921}}, "largest_force_left_ev_angstrom": 0.155, "structure_from_learned_potential": {"lattice_angstrom": [[11.468, 0.0, 0.0], [0.0, 11.468, 0.0], [0.0, 0.0, 11.468]], "sites_fractional": [["La", 0.5271, 0.0952, 0.1231], ["O", 0.4709, 0.5533, 0.9354], ["La", 0.9213, 0.1302, 0.0139], ["O", 0.2441, 0.5458, 0.6094], ["O", 0.4544, 0.6054, 0.4364], ["O", 0.9598, 0.1421, 0.4096], ["La", 0.5065, 0.8452, 0.7029], ["La", 0.2643, 0.8484, 0.2309], ["Nb", 0.9856, 0.9101, 0.7823], ["La", 0.0605, 0.5917, 0.7081], ["Nb", 0.3252, 0.6599, 0.5377], ["Nb", 0.5241, 0.8559, 0.357], ["Nb", 0.0811, 0.2494, 0.7511], ["O", 0.0733, 0.4927, 0.3885], ["O", 0.1507, 0.9105, 0.0698], ["O", 0.6072, 0.9513, 0.2613], ["O", 0.5046, 0.3004, 0.0693], ["O", 0.6903, 0.6389, 0.6548], ["La", 0.2258, 0.2674, 0.0452], ["O", 0.4606, 0.6335, 0.6498], ["O", 0.6812, 0.1921, 0.5041], ["O", 0.0859, 0.4297, 0.9979], ["O", 0.7047, 0.3621, 0.3195], ["O", 0.6813, 0.972, 0.7288], ["O", 0.4625, 0.7492, 0.2476], ["O", 0.2893, 0.7143, 0.0554], ["La", 0.3743, 0.5235, 0.2614], ["O", 0.9194, 0.4549, 0.1653], ["O", 0.3062, 0.8034, 0.6057], ["Nb", 0.594, 0.5857, 0.5368], ["O", 0.4286, 0.2703, 0.6625], ["O", 0.3348, 0.1402, 0.1869], ["O", 0.5475, 0.5436, 0.1493], ["O", 0.2368, 0.3369, 0.2684], ["O", 0.907, 0.9872, 0.1916], ["La", 0.0219, 0.3181, 0.3021], ["O", 0.9178, 0.6936, 0.3223], ["O", 0.903, 0.0486, 0.8131], ["O", 0.3884, 0.8278, 0.8677], ["O", 0.3955, 0.925, 0.0778], ["Nb", 0.3691, 0.1641, 0.7591], ["O", 0.2514, 0.6781, 0.3849], ["O", 0.3842, 0.9273, 0.3919], ["O", 0.045, 0.2128, 0.1453], ["La", 0.8408, 0.7257, 0.5324], ["O", 0.712, 0.0888, 0.9926], ["O", 0.612, 0.4239, 0.5509], ["La", 0.2223, 0.986, 0.5537], ["O", 0.0144, 0.9586, 0.6289], ["O", 0.896, 0.8596, 0.9405], ["Nb", 0.9535, 0.9938, 0.3462], ["O", 0.7882, 0.6943, 0.0612], ["O", 0.1352, 0.8811, 0.8339], ["O", 0.6517, 0.7647, 0.8726], ["O", 0.1219, 0.683, 0.2084], ["O", 0.3884, 0.0179, 0.6727], ["O", 0.5873, 0.8075, 0.5024], ["La", 0.7421, 0.549, 0.2261], ["O", 0.5187, 0.1791, 0.321], ["O", 0.4355, 0.3649, 0.3882], ["O", 0.5933, 0.3948, 0.8415], ["O", 0.7302, 0.4513, 0.0402], ["Nb", 0.5724, 0.4309, 0.0005], ["O", 0.9468, 0.2527, 0.6603], ["Nb", 0.6668, 0.0943, 0.8345], ["Nb", 0.8027, 0.7239, 0.8994], ["Nb", 0.1888, 0.5886, 0.0086], ["O", 0.8887, 0.3346, 0.9151], ["La", 0.4965, 0.7288, 0.0281], ["O", 0.0803, 0.1932, 0.9034], ["O", 0.1248, 0.3993, 0.7474], ["La", 0.8335, 0.0951, 0.5969], ["O", 0.9008, 0.5331, 0.6184], ["La", 0.9711, 0.7919, 0.1241], ["La", 0.7746, 0.416, 0.7257], ["O", 0.2571, 0.1501, 0.4351], ["O", 0.2288, 0.585, 0.856], ["Nb", 0.2751, 0.9176, 0.9532], ["O", 0.3209, 0.2911, 0.8629], ["O", 0.0968, 0.9162, 0.3553], ["O", 0.0535, 0.7069, 0.5233], ["O", 0.2017, 0.1552, 0.6862], ["O", 0.282, 0.4763, 0.084], ["O", 0.8459, 0.9288, 0.4463], ["Nb", 0.9264, 0.4663, 0.9994], ["O", 0.5084, 0.1141, 0.8591], ["O", 0.7275, 0.2101, 0.7471], ["O", 0.0215, 0.6364, 0.9892], ["Nb", 0.3441, 0.2256, 0.328], ["Nb", 0.072, 0.6474, 0.3691], ["La", 0.3845, 0.4601, 0.768], ["O", 0.9056, 0.7649, 0.7436], ["O", 0.2871, 0.0688, 0.9135], ["O", 0.8478, 0.5624, 0.8653], ["O", 0.6995, 0.6196, 0.4164], ["Nb", 0.6001, 0.2963, 0.4167]]}, "structure_after_r2scan": {"lattice_angstrom": [[10.879, 0.273, -0.255], [0.273, 11.912, -0.143], [-0.255, -0.143, 11.884]], "sites_fractional": [["La", 0.5355, 0.0882, 0.102], ["O", 0.4239, 0.5407, 0.9448], ["La", 0.9715, 0.1105, 0.0234], ["O", 0.2279, 0.5702, 0.6087], ["O", 0.4554, 0.6103, 0.4428], ["O", 0.9756, 0.1687, 0.4153], ["La", 0.5193, 0.8174, 0.7194], ["La", 0.2422, 0.8888, 0.2051], ["Nb", 0.9443, 0.8721, 0.8072], ["La", 0.0272, 0.5633, 0.6927], ["Nb", 0.3222, 0.6674, 0.5393], ["Nb", 0.5364, 0.8667, 0.3142], ["Nb", 0.1308, 0.2427, 0.7604], ["O", 0.0708, 0.5192, 0.3434], ["O", 0.1465, 0.9653, 0.0434], ["O", 0.6403, 0.9191, 0.2096], ["O", 0.4707, 0.3087, 0.069], ["O", 0.6813, 0.6819, 0.6301], ["La", 0.232, 0.3064, 0.0473], ["O", 0.4593, 0.6149, 0.6499], ["O", 0.7074, 0.2006, 0.5094], ["O", 0.0644, 0.4386, 0.9687], ["O", 0.7638, 0.3618, 0.335], ["O", 0.6849, 0.9266, 0.784], ["O", 0.4446, 0.7553, 0.2389], ["O", 0.2487, 0.7403, 0.0426], ["La", 0.36, 0.5368, 0.2684], ["O", 0.918, 0.4474, 0.1646], ["O", 0.3327, 0.8175, 0.5848], ["Nb", 0.6025, 0.5747, 0.5389], ["O", 0.4631, 0.2693, 0.6842], ["O", 0.3464, 0.1534, 0.1772], ["O", 0.5278, 0.5436, 0.1478], ["O", 0.2578, 0.3546, 0.2619], ["O", 0.949, 0.0085, 0.2017], ["La", 0.0243, 0.334, 0.3017], ["O", 0.8765, 0.6996, 0.3138], ["O", 0.897, 0.0283, 0.8404], ["O", 0.3832, 0.8078, 0.8625], ["O", 0.3972, 0.9243, 0.0598], ["Nb", 0.4116, 0.158, 0.7654], ["O", 0.2379, 0.6782, 0.3906], ["O", 0.4069, 0.9683, 0.3381], ["O", 0.0596, 0.2413, 0.1425], ["La", 0.8098, 0.7711, 0.5069], ["O", 0.7403, 0.0732, 0.0155], ["O", 0.6281, 0.4183, 0.5523], ["La", 0.3109, 0.0178, 0.5241], ["O", 0.9091, 0.8952, 0.6539], ["O", 0.8551, 0.8403, 0.9513], ["Nb", 0.9875, 0.0262, 0.3545], ["O", 0.7411, 0.6856, 0.0746], ["O", 0.1117, 0.8668, 0.8339], ["O", 0.634, 0.7079, 0.8702], ["O", 0.0772, 0.7757, 0.2427], ["O", 0.454, 0.0242, 0.6738], ["O", 0.6073, 0.8438, 0.456], ["La", 0.738, 0.5432, 0.2283], ["O", 0.564, 0.1919, 0.3018], ["O", 0.4763, 0.3789, 0.3659], ["O", 0.5737, 0.3977, 0.8556], ["O", 0.7115, 0.433, 0.0559], ["Nb", 0.5444, 0.4297, 0.0091], ["O", 0.9784, 0.2175, 0.6898], ["Nb", 0.7049, 0.0617, 0.8577], ["Nb", 0.7944, 0.6847, 0.9192], ["Nb", 0.1521, 0.6137, 0.0007], ["O", 0.8655, 0.2877, 0.9409], ["La", 0.4819, 0.7176, 0.0273], ["O", 0.1045, 0.2025, 0.9082], ["O", 0.1495, 0.3898, 0.7224], ["La", 0.8561, 0.0892, 0.6062], ["O", 0.8705, 0.4651, 0.6489], ["La", 0.8852, 0.8187, 0.1511], ["La", 0.7487, 0.364, 0.7394], ["O", 0.3138, 0.186, 0.428], ["O", 0.1822, 0.5907, 0.8513], ["Nb", 0.2683, 0.9165, 0.9324], ["O", 0.3145, 0.2768, 0.8529], ["O", 0.1472, 0.9702, 0.3852], ["O", 0.016, 0.6953, 0.5134], ["O", 0.2396, 0.1464, 0.6746], ["O", 0.2345, 0.5158, 0.1045], ["O", 0.8766, 0.9513, 0.4332], ["Nb", 0.9022, 0.4225, 0.0053], ["O", 0.5354, 0.1139, 0.8896], ["O", 0.7245, 0.1658, 0.7467], ["O", 0.9868, 0.6597, 0.0255], ["Nb", 0.3803, 0.2434, 0.3073], ["Nb", 0.0518, 0.6693, 0.3624], ["La", 0.3618, 0.4591, 0.7646], ["O", 0.8988, 0.7133, 0.7867], ["O", 0.3027, 0.042, 0.8662], ["O", 0.829, 0.5242, 0.8897], ["O", 0.6943, 0.6053, 0.4178], ["Nb", 0.6408, 0.3018, 0.4088]]}, "run_times": ["r²SCAN and HSE06 on the channel's crystal in our DFT code (4 atoms): 11 s on 16 vCPUs (Intel Xeon).", "melt and quench of the insulator on the channel with PET-MAD, 10 runs (279 atoms): 1,415 to 2,935 s each on 16 vCPUs (AMD EPYC).", "r²SCAN relaxation of the stack in our DFT code, 10 runs (369 atoms): 418 to 813 s each on 16 vCPUs (AMD EPYC).", "melt, quench and vibrations of the glass with PET-MAD, on its energy's gradient, 6 runs (96 atoms): 1,839 to 2,223 s each on 4 vCPUs (Intel Xeon).", "r²SCAN relaxation of the glass in our DFT code, 6 runs (96 atoms): 202 to 1,079 s each on 16 vCPUs (AMD EPYC, Intel Xeon).", "levels of the glass in our DFT code, once with HSE06 and twice with dielectric-dependent PBE0, 6 runs (96 atoms): 278 to 300 s each on 16 vCPUs (AMD EPYC)."]}